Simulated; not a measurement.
{"series": "A free film of ZrO2, 6 layers of cations thick, with 4 in each, at its crystal's own lattice, doped with 1 × (2 Gd for Zr and 1 O vacancy) in the cell", "what_changes": "the phase and its face", "about": "These values are gathered from the members' own records, and the series may have further members that aren't given here. A pair of members is compared in the methods that have both. The methods disagree on it if two put it in opposite orders, each by more than any stated margin, and it's otherwise too close to tell if one is within that margin. Signs are counted likewise. A percentage is null where the mean size is within the margin. Agreement between methods doesn't show that they're right.", "quantities": [{"quantity": "the segregation energy from the middle to the top layer, in eV for each atom of the first-named dopant", "methods_and_checks": ["Single points, in VASP unless another code is named, on r²SCAN+rVV10 structures that the learned potential PET-MAD searched, at 0 K with static nuclei. One-shot HSE06 is HSE06's energy and levels on r²SCAN+rVV10's orbitals, without self-consistency. Each member is in the lowest form that was found to keep its phase and its dopants' depth, and their sites in those needn't be alike. r²SCAN+rVV10's segregation energies, against 4 estimated from annealed surfaces (Y in ZrO2 and Al2O3, Ca in MgO and Mg in Al2O3): 143% off on average (our mark is 50%), and 3 are too large in size; 4 of 4 have the right sign. This missed our marks. Their trends across dopants, and the solution energies, are unchecked. A search with twice the effort, from another seed, found a lower form, by over 0.05 eV a cell, in 3 of 35 of the dopants' depths that keep their phase. The largest gain was 1.05 eV a cell, or 70% of their mean solution energy."], "members": [{"member": "antipolar orthorhombic (Pbca), (001)", "note": "Its record lists doubts. With the dopants in the middle, a lower form only narrowly fails our mark for keeping the phase, so no value here counts from there. With the dopants in the second layer, a film of the same atoms with flat faces lies 0.24 eV a cell lower in r²SCAN+rVV10, so the values there hold only while the faces stay grooved. With the dopants in the second layer, the O vacancy has ended at or partly at the top face, so the values there include its own segregation. Both faces are grooved, as each outer plane has only half of its cations, in ridges. The layers here are equal groups of cations in order of height, so the top one is the ridge and half of the plane under it, and the second has the rest of that plane and half of the next. The middle has that one's other half, so a dopant there can lie as near a face as one in the second layer. Depths count from halfway up the ridge."}, {"member": "monoclinic (P2₁/c), (-111)", "note": "Its record lists doubts. With the dopants in the second layer, the O vacancy has ended at or partly at the top face, so the values there include its own segregation.", "r²SCAN+rVV10": -1.038, "r²SCAN": -1.028, "PBEsol": -0.992, "LDA": -1.023, "one-shot HSE06": -1.045}, {"member": "monoclinic (P2₁/c), (001)", "note": "The film leaves its phase with the dopants in the middle, so no value here counts from that. The undoped film may have such a lower form too, whether or not its own record has found one, so this doesn't show that the dopants cause it."}, {"member": "monoclinic (P2₁/c), (111)", "r²SCAN+rVV10": -0.971, "r²SCAN": -0.942, "PBEsol": -0.88, "LDA": -0.908, "one-shot HSE06": -0.922}, {"member": "polar orthorhombic (Pca2₁), (001), with 2 × (OH⁻ added on the polarisation's positive face and H⁺ added on its negative one)", "note": "Its record lists doubts. With the dopants in the middle, the bonds of a face's layer change by 0.49 Å, though the film passes our mark, so the values that count from it include that rearrangement. Its top is the polarisation's negative face.", "r²SCAN+rVV10": -0.301, "r²SCAN": -0.25, "PBEsol": -0.234, "LDA": -0.302, "one-shot HSE06": -0.233}, {"member": "polar orthorhombic (Pca2₁), (010)", "note": "Its record lists doubts. With the dopants in the middle, the bonds of a face's layer change by 0.32 Å, though the film passes our mark, so the values that count from it include that rearrangement.", "r²SCAN+rVV10": 0.105, "r²SCAN": 0.184, "PBEsol": 0.186, "LDA": 0.064, "one-shot HSE06": 0.214}, {"member": "polar orthorhombic (Pca2₁), (100)", "note": "Its record lists doubts. With the dopants in the middle, the bonds of a face's layer change by 0.34 Å, though the film passes our mark, so the values that count from it include that rearrangement.", "r²SCAN+rVV10": -0.524, "r²SCAN": -0.474, "PBEsol": -0.464, "LDA": -0.511, "one-shot HSE06": -0.426}, {"member": "polar orthorhombic (Pca2₁), (111), with 1 × (OH⁻ added on the polarisation's positive face and H⁺ added on its negative one)", "note": "Its record lists doubts. Its top is the polarisation's negative face.", "r²SCAN+rVV10": -0.667, "r²SCAN": -0.636, "PBEsol": -0.603, "LDA": -0.615, "one-shot HSE06": -0.651}, {"member": "tetragonal (P4₂/nmc), (101)", "note": "Its record lists doubts.", "r²SCAN+rVV10": -0.582, "r²SCAN": -0.565, "PBEsol": -0.494, "LDA": -0.505, "one-shot HSE06": -0.563}], "agreement": {"margin": 0.03, "all methods": {"on_each_member's_sign": {"agree": 7, "disagree": 0}, "on_each_pair's_order": {"agree": 20, "disagree": 0, "too_close_to_tell": 1}}, "r²SCAN against r²SCAN+rVV10": {"on_each_member's_sign": {"agree": 7, "disagree": 0}, "on_each_pair's_order": {"agree": 21, "disagree": 0}, "mean_difference": 0.0381, "mean_absolute_difference_as_percent_of_the_mean_size": 6.4, "mean_absolute_difference_in_changes_between_members_as_percent_of_their_mean_size": 6.0}, "PBEsol against r²SCAN+rVV10": {"on_each_member's_sign": {"agree": 7, "disagree": 0}, "on_each_pair's_order": {"agree": 20, "disagree": 0, "too_close_to_tell": 1}, "mean_difference": 0.071, "mean_absolute_difference_as_percent_of_the_mean_size": 11.9, "mean_absolute_difference_in_changes_between_members_as_percent_of_their_mean_size": 4.2}, "LDA against r²SCAN+rVV10": {"on_each_member's_sign": {"agree": 7, "disagree": 0}, "on_each_pair's_order": {"agree": 20, "disagree": 0, "too_close_to_tell": 1}, "mean_difference": 0.0254, "mean_absolute_difference_as_percent_of_the_mean_size": 6.3, "mean_absolute_difference_in_changes_between_members_as_percent_of_their_mean_size": 10.6}, "one-shot HSE06 against r²SCAN+rVV10": {"on_each_member's_sign": {"agree": 7, "disagree": 0}, "on_each_pair's_order": {"agree": 21, "disagree": 0}, "mean_difference": 0.0503, "mean_absolute_difference_as_percent_of_the_mean_size": 8.7, "mean_absolute_difference_in_changes_between_members_as_percent_of_their_mean_size": 11.4}}}, {"quantity": "the segregation energy from the middle to the second layer, in eV for each atom of the first-named dopant", "methods_and_checks": ["Single points, in VASP unless another code is named, on r²SCAN+rVV10 structures that the learned potential PET-MAD searched, at 0 K with static nuclei. One-shot HSE06 is HSE06's energy and levels on r²SCAN+rVV10's orbitals, without self-consistency. Each member is in the lowest form that was found to keep its phase and its dopants' depth, and their sites in those needn't be alike. r²SCAN+rVV10's segregation energies, against 4 estimated from annealed surfaces (Y in ZrO2 and Al2O3, Ca in MgO and Mg in Al2O3): 143% off on average (our mark is 50%), and 3 are too large in size; 4 of 4 have the right sign. This missed our marks. Their trends across dopants, and the solution energies, are unchecked. A search with twice the effort, from another seed, found a lower form, by over 0.05 eV a cell, in 3 of 35 of the dopants' depths that keep their phase. The largest gain was 1.05 eV a cell, or 70% of their mean solution energy."], "members": [{"member": "antipolar orthorhombic (Pbca), (001)", "note": "Its record lists doubts. With the dopants in the middle, a lower form only narrowly fails our mark for keeping the phase, so no value here counts from there. With the dopants in the second layer, a film of the same atoms with flat faces lies 0.24 eV a cell lower in r²SCAN+rVV10, so the values there hold only while the faces stay grooved. With the dopants in the second layer, the O vacancy has ended at or partly at the top face, so the values there include its own segregation. Both faces are grooved, as each outer plane has only half of its cations, in ridges. The layers here are equal groups of cations in order of height, so the top one is the ridge and half of the plane under it, and the second has the rest of that plane and half of the next. The middle has that one's other half, so a dopant there can lie as near a face as one in the second layer. Depths count from halfway up the ridge."}, {"member": "monoclinic (P2₁/c), (-111)", "note": "Its record lists doubts. With the dopants in the second layer, the O vacancy has ended at or partly at the top face, so the values there include its own segregation.", "r²SCAN+rVV10": -0.545, "r²SCAN": -0.502, "PBEsol": -0.518, "LDA": -0.619, "one-shot HSE06": -0.512}, {"member": "monoclinic (P2₁/c), (001)", "note": "The film leaves its phase with the dopants in the middle, so no value here counts from that. The undoped film may have such a lower form too, whether or not its own record has found one, so this doesn't show that the dopants cause it."}, {"member": "monoclinic (P2₁/c), (111)", "r²SCAN+rVV10": -0.586, "r²SCAN": -0.584, "PBEsol": -0.556, "LDA": -0.562, "one-shot HSE06": -0.59}, {"member": "polar orthorhombic (Pca2₁), (010)", "note": "Its record lists doubts. With the dopants in the middle, the bonds of a face's layer change by 0.32 Å, though the film passes our mark, so the values that count from it include that rearrangement.", "r²SCAN+rVV10": -0.091, "r²SCAN": -0.115, "PBEsol": -0.083, "LDA": -0.013, "one-shot HSE06": -0.131}, {"member": "polar orthorhombic (Pca2₁), (100)", "note": "Its record lists doubts. With the dopants in the middle, the bonds of a face's layer change by 0.34 Å, though the film passes our mark, so the values that count from it include that rearrangement.", "r²SCAN+rVV10": -0.564, "r²SCAN": -0.577, "PBEsol": -0.622, "LDA": -0.605, "one-shot HSE06": -0.624}, {"member": "tetragonal (P4₂/nmc), (101)", "note": "Its record lists doubts.", "r²SCAN+rVV10": -0.437, "r²SCAN": -0.437, "PBEsol": -0.398, "LDA": -0.397, "one-shot HSE06": -0.432}], "agreement": {"margin": 0.03, "all methods": {"on_each_member's_sign": {"agree": 4, "disagree": 0, "too_close_to_tell": 1}, "on_each_pair's_order": {"agree": 7, "disagree": 1, "too_close_to_tell": 2}}, "r²SCAN against r²SCAN+rVV10": {"on_each_member's_sign": {"agree": 5, "disagree": 0}, "on_each_pair's_order": {"agree": 8, "disagree": 0, "too_close_to_tell": 2}, "mean_difference": 0.0016, "mean_absolute_difference_as_percent_of_the_mean_size": 3.7, "mean_absolute_difference_in_changes_between_members_as_percent_of_their_mean_size": 13.3}, "PBEsol against r²SCAN+rVV10": {"on_each_member's_sign": {"agree": 5, "disagree": 0}, "on_each_pair's_order": {"agree": 8, "disagree": 0, "too_close_to_tell": 2}, "mean_difference": 0.0092, "mean_absolute_difference_as_percent_of_the_mean_size": 7.3, "mean_absolute_difference_in_changes_between_members_as_percent_of_their_mean_size": 19.3}, "LDA against r²SCAN+rVV10": {"on_each_member's_sign": {"agree": 4, "disagree": 0, "too_close_to_tell": 1}, "on_each_pair's_order": {"agree": 7, "disagree": 1, "too_close_to_tell": 2}, "mean_difference": 0.0054, "mean_absolute_difference_as_percent_of_the_mean_size": 11.6, "mean_absolute_difference_in_changes_between_members_as_percent_of_their_mean_size": 34.5}, "one-shot HSE06 against r²SCAN+rVV10": {"on_each_member's_sign": {"agree": 5, "disagree": 0}, "on_each_pair's_order": {"agree": 8, "disagree": 0, "too_close_to_tell": 2}, "mean_difference": -0.0132, "mean_absolute_difference_as_percent_of_the_mean_size": 6.4, "mean_absolute_difference_in_changes_between_members_as_percent_of_their_mean_size": 20.7}}}, {"quantity": "the segregation energy from the second to the top layer, in eV for each atom of the first-named dopant", "methods_and_checks": ["Single points, in VASP unless another code is named, on r²SCAN+rVV10 structures that the learned potential PET-MAD searched, at 0 K with static nuclei. One-shot HSE06 is HSE06's energy and levels on r²SCAN+rVV10's orbitals, without self-consistency. Each member is in the lowest form that was found to keep its phase and its dopants' depth, and their sites in those needn't be alike. r²SCAN+rVV10's segregation energies, against 4 estimated from annealed surfaces (Y in ZrO2 and Al2O3, Ca in MgO and Mg in Al2O3): 143% off on average (our mark is 50%), and 3 are too large in size; 4 of 4 have the right sign. This missed our marks. Their trends across dopants, and the solution energies, are unchecked. A search with twice the effort, from another seed, found a lower form, by over 0.05 eV a cell, in 3 of 35 of the dopants' depths that keep their phase. The largest gain was 1.05 eV a cell, or 70% of their mean solution energy."], "members": [{"member": "antipolar orthorhombic (Pbca), (001)", "note": "Its record lists doubts. With the dopants in the middle, a lower form only narrowly fails our mark for keeping the phase, so no value here counts from there. With the dopants in the second layer, a film of the same atoms with flat faces lies 0.24 eV a cell lower in r²SCAN+rVV10, so the values there hold only while the faces stay grooved. With the dopants in the second layer, the O vacancy has ended at or partly at the top face, so the values there include its own segregation. Both faces are grooved, as each outer plane has only half of its cations, in ridges. The layers here are equal groups of cations in order of height, so the top one is the ridge and half of the plane under it, and the second has the rest of that plane and half of the next. The middle has that one's other half, so a dopant there can lie as near a face as one in the second layer. Depths count from halfway up the ridge.", "r²SCAN+rVV10": -0.209, "r²SCAN": -0.152, "PBEsol": -0.136, "LDA": -0.205, "one-shot HSE06": -0.092}, {"member": "monoclinic (P2₁/c), (-111)", "note": "Its record lists doubts. With the dopants in the second layer, the O vacancy has ended at or partly at the top face, so the values there include its own segregation.", "r²SCAN+rVV10": -0.493, "r²SCAN": -0.526, "PBEsol": -0.475, "LDA": -0.405, "one-shot HSE06": -0.533}, {"member": "monoclinic (P2₁/c), (001)", "note": "The film leaves its phase with the dopants in the middle, so no value here counts from that. The undoped film may have such a lower form too, whether or not its own record has found one, so this doesn't show that the dopants cause it.", "r²SCAN+rVV10": -0.013, "r²SCAN": 0.055, "PBEsol": 0.032, "LDA": -0.128, "one-shot HSE06": 0.116}, {"member": "monoclinic (P2₁/c), (111)", "r²SCAN+rVV10": -0.386, "r²SCAN": -0.358, "PBEsol": -0.324, "LDA": -0.347, "one-shot HSE06": -0.332}, {"member": "polar orthorhombic (Pca2₁), (010)", "note": "Its record lists doubts. With the dopants in the middle, the bonds of a face's layer change by 0.32 Å, though the film passes our mark, so the values that count from it include that rearrangement.", "r²SCAN+rVV10": 0.196, "r²SCAN": 0.3, "PBEsol": 0.269, "LDA": 0.077, "one-shot HSE06": 0.345}, {"member": "polar orthorhombic (Pca2₁), (100)", "note": "Its record lists doubts. With the dopants in the middle, the bonds of a face's layer change by 0.34 Å, though the film passes our mark, so the values that count from it include that rearrangement.", "r²SCAN+rVV10": 0.041, "r²SCAN": 0.103, "PBEsol": 0.158, "LDA": 0.093, "one-shot HSE06": 0.199}, {"member": "tetragonal (P4₂/nmc), (101)", "note": "Its record lists doubts.", "r²SCAN+rVV10": -0.145, "r²SCAN": -0.128, "PBEsol": -0.096, "LDA": -0.109, "one-shot HSE06": -0.131}], "agreement": {"margin": 0.03, "all methods": {"on_each_member's_sign": {"agree": 6, "disagree": 1}, "on_each_pair's_order": {"agree": 18, "disagree": 1, "too_close_to_tell": 2}}, "r²SCAN against r²SCAN+rVV10": {"on_each_member's_sign": {"agree": 6, "disagree": 0, "too_close_to_tell": 1}, "on_each_pair's_order": {"agree": 20, "disagree": 0, "too_close_to_tell": 1}, "mean_difference": 0.0433, "mean_absolute_difference_as_percent_of_the_mean_size": 24.9, "mean_absolute_difference_in_changes_between_members_as_percent_of_their_mean_size": 17.5}, "PBEsol against r²SCAN+rVV10": {"on_each_member's_sign": {"agree": 6, "disagree": 0, "too_close_to_tell": 1}, "on_each_pair's_order": {"agree": 21, "disagree": 0}, "mean_difference": 0.0624, "mean_absolute_difference_as_percent_of_the_mean_size": 29.5, "mean_absolute_difference_in_changes_between_members_as_percent_of_their_mean_size": 12.1}, "LDA against r²SCAN+rVV10": {"on_each_member's_sign": {"agree": 6, "disagree": 0, "too_close_to_tell": 1}, "on_each_pair's_order": {"agree": 19, "disagree": 0, "too_close_to_tell": 2}, "mean_difference": -0.00214, "mean_absolute_difference_as_percent_of_the_mean_size": 30.5, "mean_absolute_difference_in_changes_between_members_as_percent_of_their_mean_size": 31.8}, "one-shot HSE06 against r²SCAN+rVV10": {"on_each_member's_sign": {"agree": 6, "disagree": 0, "too_close_to_tell": 1}, "on_each_pair's_order": {"agree": 20, "disagree": 1}, "mean_difference": 0.083, "mean_absolute_difference_as_percent_of_the_mean_size": 44.6, "mean_absolute_difference_in_changes_between_members_as_percent_of_their_mean_size": 30.1}}}, {"quantity": "the solution energy in the middle, against the dopants' and the host's own compounds, in eV for each atom of the first-named dopant", "methods_and_checks": ["Single points, in VASP unless another code is named, on r²SCAN+rVV10 structures that the learned potential PET-MAD searched, at 0 K with static nuclei. One-shot HSE06 is HSE06's energy and levels on r²SCAN+rVV10's orbitals, without self-consistency. Each member is in the lowest form that was found to keep its phase and its dopants' depth, and their sites in those needn't be alike. r²SCAN+rVV10's segregation energies, against 4 estimated from annealed surfaces (Y in ZrO2 and Al2O3, Ca in MgO and Mg in Al2O3): 143% off on average (our mark is 50%), and 3 are too large in size; 4 of 4 have the right sign. This missed our marks. Their trends across dopants, and the solution energies, are unchecked. A search with twice the effort, from another seed, found a lower form, by over 0.05 eV a cell, in 3 of 35 of the dopants' depths that keep their phase. The largest gain was 1.05 eV a cell, or 70% of their mean solution energy."], "members": [{"member": "antipolar orthorhombic (Pbca), (001)", "note": "Its record lists doubts. With the dopants in the middle, a lower form only narrowly fails our mark for keeping the phase, so no value here counts from there. With the dopants in the second layer, a film of the same atoms with flat faces lies 0.24 eV a cell lower in r²SCAN+rVV10, so the values there hold only while the faces stay grooved. With the dopants in the second layer, the O vacancy has ended at or partly at the top face, so the values there include its own segregation. Both faces are grooved, as each outer plane has only half of its cations, in ridges. The layers here are equal groups of cations in order of height, so the top one is the ridge and half of the plane under it, and the second has the rest of that plane and half of the next. The middle has that one's other half, so a dopant there can lie as near a face as one in the second layer. Depths count from halfway up the ridge."}, {"member": "monoclinic (P2₁/c), (-111)", "note": "Its record lists doubts. With the dopants in the second layer, the O vacancy has ended at or partly at the top face, so the values there include its own segregation.", "r²SCAN+rVV10": 0.673, "r²SCAN": 0.696, "PBEsol": 0.639, "LDA": 0.594, "one-shot HSE06": 0.678}, {"member": "monoclinic (P2₁/c), (001)", "note": "The film leaves its phase with the dopants in the middle, so no value here counts from that. The undoped film may have such a lower form too, whether or not its own record has found one, so this doesn't show that the dopants cause it."}, {"member": "monoclinic (P2₁/c), (111)", "r²SCAN+rVV10": 0.647, "r²SCAN": 0.637, "PBEsol": 0.608, "LDA": 0.622, "one-shot HSE06": 0.624}, {"member": "polar orthorhombic (Pca2₁), (001), with 2 × (OH⁻ added on the polarisation's positive face and H⁺ added on its negative one)", "note": "Its record lists doubts. With the dopants in the middle, the bonds of a face's layer change by 0.49 Å, though the film passes our mark, so the values that count from it include that rearrangement. Its top is the polarisation's negative face.", "r²SCAN+rVV10": -0.081, "r²SCAN": -0.098, "PBEsol": -0.153, "LDA": -0.172, "one-shot HSE06": -0.15}, {"member": "polar orthorhombic (Pca2₁), (010)", "note": "Its record lists doubts. With the dopants in the middle, the bonds of a face's layer change by 0.32 Å, though the film passes our mark, so the values that count from it include that rearrangement.", "r²SCAN+rVV10": -0.223, "r²SCAN": -0.212, "PBEsol": -0.236, "LDA": -0.285, "one-shot HSE06": -0.203}, {"member": "polar orthorhombic (Pca2₁), (100)", "note": "Its record lists doubts. With the dopants in the middle, the bonds of a face's layer change by 0.34 Å, though the film passes our mark, so the values that count from it include that rearrangement.", "r²SCAN+rVV10": 0.669, "r²SCAN": 0.682, "PBEsol": 0.555, "LDA": 0.478, "one-shot HSE06": 0.629}, {"member": "polar orthorhombic (Pca2₁), (111), with 1 × (OH⁻ added on the polarisation's positive face and H⁺ added on its negative one)", "note": "Its record lists doubts. Its top is the polarisation's negative face.", "r²SCAN+rVV10": 0.17, "r²SCAN": 0.171, "PBEsol": 0.115, "LDA": 0.045, "one-shot HSE06": 0.157}, {"member": "tetragonal (P4₂/nmc), (101)", "note": "Its record lists doubts.", "r²SCAN+rVV10": -0.156, "r²SCAN": -0.166, "PBEsol": -0.233, "LDA": -0.256, "one-shot HSE06": -0.223}], "agreement": {"margin": 0.03, "all methods": {"on_each_member's_sign": {"agree": 7, "disagree": 0}, "on_each_pair's_order": {"agree": 17, "disagree": 1, "too_close_to_tell": 3}}, "r²SCAN against r²SCAN+rVV10": {"on_each_member's_sign": {"agree": 7, "disagree": 0}, "on_each_pair's_order": {"agree": 18, "disagree": 0, "too_close_to_tell": 3}, "mean_difference": 0.00157, "mean_absolute_difference_as_percent_of_the_mean_size": 3.2, "mean_absolute_difference_in_changes_between_members_as_percent_of_their_mean_size": 3.7}, "PBEsol against r²SCAN+rVV10": {"on_each_member's_sign": {"agree": 7, "disagree": 0}, "on_each_pair's_order": {"agree": 17, "disagree": 0, "too_close_to_tell": 4}, "mean_difference": -0.0577, "mean_absolute_difference_as_percent_of_the_mean_size": 15.4, "mean_absolute_difference_in_changes_between_members_as_percent_of_their_mean_size": 8.3}, "LDA against r²SCAN+rVV10": {"on_each_member's_sign": {"agree": 7, "disagree": 0}, "on_each_pair's_order": {"agree": 17, "disagree": 0, "too_close_to_tell": 4}, "mean_difference": -0.0961, "mean_absolute_difference_as_percent_of_the_mean_size": 25.7, "mean_absolute_difference_in_changes_between_members_as_percent_of_their_mean_size": 12.7}, "one-shot HSE06 against r²SCAN+rVV10": {"on_each_member's_sign": {"agree": 7, "disagree": 0}, "on_each_pair's_order": {"agree": 17, "disagree": 0, "too_close_to_tell": 4}, "mean_difference": -0.0267, "mean_absolute_difference_as_percent_of_the_mean_size": 9.0, "mean_absolute_difference_in_changes_between_members_as_percent_of_their_mean_size": 8.6}}}, {"quantity": "the solution energy in the top layer, against the dopants' and the host's own compounds, in eV for each atom of the first-named dopant", "methods_and_checks": ["Single points, in VASP unless another code is named, on r²SCAN+rVV10 structures that the learned potential PET-MAD searched, at 0 K with static nuclei. One-shot HSE06 is HSE06's energy and levels on r²SCAN+rVV10's orbitals, without self-consistency. Each member is in the lowest form that was found to keep its phase and its dopants' depth, and their sites in those needn't be alike. r²SCAN+rVV10's segregation energies, against 4 estimated from annealed surfaces (Y in ZrO2 and Al2O3, Ca in MgO and Mg in Al2O3): 143% off on average (our mark is 50%), and 3 are too large in size; 4 of 4 have the right sign. This missed our marks. Their trends across dopants, and the solution energies, are unchecked. A search with twice the effort, from another seed, found a lower form, by over 0.05 eV a cell, in 3 of 35 of the dopants' depths that keep their phase. The largest gain was 1.05 eV a cell, or 70% of their mean solution energy."], "members": [{"member": "antipolar orthorhombic (Pbca), (001)", "note": "Its record lists doubts. With the dopants in the middle, a lower form only narrowly fails our mark for keeping the phase, so no value here counts from there. With the dopants in the second layer, a film of the same atoms with flat faces lies 0.24 eV a cell lower in r²SCAN+rVV10, so the values there hold only while the faces stay grooved. With the dopants in the second layer, the O vacancy has ended at or partly at the top face, so the values there include its own segregation. Both faces are grooved, as each outer plane has only half of its cations, in ridges. The layers here are equal groups of cations in order of height, so the top one is the ridge and half of the plane under it, and the second has the rest of that plane and half of the next. The middle has that one's other half, so a dopant there can lie as near a face as one in the second layer. Depths count from halfway up the ridge.", "r²SCAN+rVV10": -0.214, "r²SCAN": -0.17, "PBEsol": -0.211, "LDA": -0.327, "one-shot HSE06": -0.221}, {"member": "monoclinic (P2₁/c), (-111)", "note": "Its record lists doubts. With the dopants in the second layer, the O vacancy has ended at or partly at the top face, so the values there include its own segregation.", "r²SCAN+rVV10": -0.365, "r²SCAN": -0.333, "PBEsol": -0.353, "LDA": -0.43, "one-shot HSE06": -0.367}, {"member": "monoclinic (P2₁/c), (001)", "note": "The film leaves its phase with the dopants in the middle, so no value here counts from that. The undoped film may have such a lower form too, whether or not its own record has found one, so this doesn't show that the dopants cause it.", "r²SCAN+rVV10": -0.155, "r²SCAN": -0.072, "PBEsol": -0.132, "LDA": -0.323, "one-shot HSE06": -0.037}, {"member": "monoclinic (P2₁/c), (111)", "r²SCAN+rVV10": -0.325, "r²SCAN": -0.305, "PBEsol": -0.272, "LDA": -0.286, "one-shot HSE06": -0.297}, {"member": "polar orthorhombic (Pca2₁), (001), with 2 × (OH⁻ added on the polarisation's positive face and H⁺ added on its negative one)", "note": "Its record lists doubts. With the dopants in the middle, the bonds of a face's layer change by 0.49 Å, though the film passes our mark, so the values that count from it include that rearrangement. Its top is the polarisation's negative face.", "r²SCAN+rVV10": -0.381, "r²SCAN": -0.349, "PBEsol": -0.387, "LDA": -0.474, "one-shot HSE06": -0.383}, {"member": "polar orthorhombic (Pca2₁), (010)", "note": "Its record lists doubts. With the dopants in the middle, the bonds of a face's layer change by 0.32 Å, though the film passes our mark, so the values that count from it include that rearrangement.", "r²SCAN+rVV10": -0.118, "r²SCAN": -0.028, "PBEsol": -0.051, "LDA": -0.221, "one-shot HSE06": 0.011}, {"member": "polar orthorhombic (Pca2₁), (100)", "note": "Its record lists doubts. With the dopants in the middle, the bonds of a face's layer change by 0.34 Å, though the film passes our mark, so the values that count from it include that rearrangement.", "r²SCAN+rVV10": 0.145, "r²SCAN": 0.208, "PBEsol": 0.091, "LDA": -0.034, "one-shot HSE06": 0.204}, {"member": "polar orthorhombic (Pca2₁), (111), with 1 × (OH⁻ added on the polarisation's positive face and H⁺ added on its negative one)", "note": "Its record lists doubts. Its top is the polarisation's negative face.", "r²SCAN+rVV10": -0.497, "r²SCAN": -0.465, "PBEsol": -0.488, "LDA": -0.57, "one-shot HSE06": -0.494}, {"member": "tetragonal (P4₂/nmc), (101)", "note": "Its record lists doubts.", "r²SCAN+rVV10": -0.738, "r²SCAN": -0.732, "PBEsol": -0.727, "LDA": -0.762, "one-shot HSE06": -0.786}], "agreement": {"margin": 0.03, "all methods": {"on_each_member's_sign": {"agree": 7, "disagree": 1, "too_close_to_tell": 1}, "on_each_pair's_order": {"agree": 31, "disagree": 2, "too_close_to_tell": 3}}, "r²SCAN against r²SCAN+rVV10": {"on_each_member's_sign": {"agree": 8, "disagree": 0, "too_close_to_tell": 1}, "on_each_pair's_order": {"agree": 34, "disagree": 0, "too_close_to_tell": 2}, "mean_difference": 0.0447, "mean_absolute_difference_as_percent_of_the_mean_size": 13.7, "mean_absolute_difference_in_changes_between_members_as_percent_of_their_mean_size": 11.4}, "PBEsol against r²SCAN+rVV10": {"on_each_member's_sign": {"agree": 9, "disagree": 0}, "on_each_pair's_order": {"agree": 35, "disagree": 0, "too_close_to_tell": 1}, "mean_difference": 0.0131, "mean_absolute_difference_as_percent_of_the_mean_size": 8.1, "mean_absolute_difference_in_changes_between_members_as_percent_of_their_mean_size": 13.4}, "LDA against r²SCAN+rVV10": {"on_each_member's_sign": {"agree": 8, "disagree": 1}, "on_each_pair's_order": {"agree": 32, "disagree": 2, "too_close_to_tell": 2}, "mean_difference": -0.0866, "mean_absolute_difference_as_percent_of_the_mean_size": 29.2, "mean_absolute_difference_in_changes_between_members_as_percent_of_their_mean_size": 27.1}, "one-shot HSE06 against r²SCAN+rVV10": {"on_each_member's_sign": {"agree": 8, "disagree": 0, "too_close_to_tell": 1}, "on_each_pair's_order": {"agree": 35, "disagree": 0, "too_close_to_tell": 1}, "mean_difference": 0.0309, "mean_absolute_difference_as_percent_of_the_mean_size": 13.5, "mean_absolute_difference_in_changes_between_members_as_percent_of_their_mean_size": 23.4}}}, {"quantity": "the change in the top's vacuum level over the bottom's, with the dopants in the top layer, in eV", "methods_and_checks": [{"for": ["antipolar orthorhombic (Pbca), (001)", "monoclinic (P2₁/c), (-111)", "monoclinic (P2₁/c), (001)", "monoclinic (P2₁/c), (111)", "polar orthorhombic (Pca2₁), (010)", "polar orthorhombic (Pca2₁), (100)", "tetragonal (P4₂/nmc), (101)"], "about": "Single points, in VASP unless another code is named, on r²SCAN+rVV10 structures that the learned potential PET-MAD searched, at 0 K with static nuclei. One-shot HSE06 is HSE06's energy and levels on r²SCAN+rVV10's orbitals, without self-consistency. Each member is in the lowest form that was found to keep its phase and its dopants' depth, and their sites in those needn't be alike. It hasn't been checked against measurements. A search with twice the effort, from another seed, found a lower form, by over 0.05 eV a cell, in 3 of 35 of the dopants' depths that keep their phase. The largest gain was 1.05 eV a cell, or 70% of their mean solution energy. A doped film often has several nearly tied forms, and which is lowest can change the vacuum's step by 1 eV, or as much as its whole size."}, {"for": ["polar orthorhombic (Pca2₁), (001), with 2 × (OH⁻ added on the polarisation's positive face and H⁺ added on its negative one)", "polar orthorhombic (Pca2₁), (111), with 1 × (OH⁻ added on the polarisation's positive face and H⁺ added on its negative one)"], "about": "Single points, in VASP unless another code is named, on r²SCAN+rVV10 structures that the learned potential PET-MAD searched, at 0 K with static nuclei. One-shot HSE06 is HSE06's energy and levels on r²SCAN+rVV10's orbitals, without self-consistency. Each member is in the lowest form that was found to keep its phase and its dopants' depth, and their sites in those needn't be alike. It hasn't been checked against measurements. A search with twice the effort, from another seed, found a lower form, by over 0.05 eV a cell, in 3 of 35 of the dopants' depths that keep their phase. The largest gain was 1.05 eV a cell, or 70% of their mean solution energy. With hydrogen on the faces, the levels depend on which of several nearly tied arrangements is lowest. In 33 of our first 94 watered films with several forms, those within 0.1 eV of each other differed by over 0.5 eV in the vacuum's step, and by up to 1.9 eV, or 30% of an ionisation energy. A doped film often has several nearly tied forms, and which is lowest can change the vacuum's step by 1 eV, or as much as its whole size."}], "members": [{"member": "antipolar orthorhombic (Pbca), (001)", "note": "Its record lists doubts. With the dopants in the middle, a lower form only narrowly fails our mark for keeping the phase, so no value here counts from there. With the dopants in the second layer, a film of the same atoms with flat faces lies 0.24 eV a cell lower in r²SCAN+rVV10, so the values there hold only while the faces stay grooved. With the dopants in the second layer, the O vacancy has ended at or partly at the top face, so the values there include its own segregation. Both faces are grooved, as each outer plane has only half of its cations, in ridges. The layers here are equal groups of cations in order of height, so the top one is the ridge and half of the plane under it, and the second has the rest of that plane and half of the next. The middle has that one's other half, so a dopant there can lie as near a face as one in the second layer. Depths count from halfway up the ridge.", "r²SCAN+rVV10": -1.63, "r²SCAN": -1.64, "PBEsol": -1.52, "LDA": -1.52}, {"member": "monoclinic (P2₁/c), (-111)", "note": "Its record lists doubts. With the dopants in the second layer, the O vacancy has ended at or partly at the top face, so the values there include its own segregation.", "r²SCAN+rVV10": -1.08, "r²SCAN": -1.09, "PBEsol": -1.05, "LDA": -1.04}, {"member": "monoclinic (P2₁/c), (001)", "note": "The film leaves its phase with the dopants in the middle, so no value here counts from that. The undoped film may have such a lower form too, whether or not its own record has found one, so this doesn't show that the dopants cause it. "}, {"member": "monoclinic (P2₁/c), (111)", "r²SCAN+rVV10": -0.28, "r²SCAN": -0.28, "PBEsol": -0.28, "LDA": -0.28}, {"member": "polar orthorhombic (Pca2₁), (001), with 2 × (OH⁻ added on the polarisation's positive face and H⁺ added on its negative one)", "note": "Its record lists doubts. With the dopants in the middle, the bonds of a face's layer change by 0.49 Å, though the film passes our mark, so the values that count from it include that rearrangement. Its top is the polarisation's negative face.", "r²SCAN+rVV10": 0.82, "r²SCAN": 0.82, "PBEsol": 0.8, "LDA": 0.83}, {"member": "polar orthorhombic (Pca2₁), (010)", "note": "Its record lists doubts. With the dopants in the middle, the bonds of a face's layer change by 0.32 Å, though the film passes our mark, so the values that count from it include that rearrangement.", "r²SCAN+rVV10": -1.63, "r²SCAN": -1.64, "PBEsol": -1.5, "LDA": -1.5}, {"member": "polar orthorhombic (Pca2₁), (100)", "note": "Its record lists doubts. With the dopants in the middle, the bonds of a face's layer change by 0.34 Å, though the film passes our mark, so the values that count from it include that rearrangement.", "r²SCAN+rVV10": -0.78, "r²SCAN": -0.78, "PBEsol": -0.75, "LDA": -0.74}, {"member": "polar orthorhombic (Pca2₁), (111), with 1 × (OH⁻ added on the polarisation's positive face and H⁺ added on its negative one)", "note": "Its record lists doubts. Its top is the polarisation's negative face.", "r²SCAN+rVV10": -0.73, "r²SCAN": -0.73, "PBEsol": -0.68, "LDA": -0.68}, {"member": "tetragonal (P4₂/nmc), (101)", "note": "Its record lists doubts.", "r²SCAN+rVV10": -0.13, "r²SCAN": -0.13, "PBEsol": -0.16, "LDA": -0.15}]}, {"quantity": "the segregation energy from the middle to the bottom layer, in eV for each atom of the first-named dopant", "methods_and_checks": ["Single points, in VASP unless another code is named, on r²SCAN+rVV10 structures that the learned potential PET-MAD searched, at 0 K with static nuclei. One-shot HSE06 is HSE06's energy and levels on r²SCAN+rVV10's orbitals, without self-consistency. Each member is in the lowest form that was found to keep its phase and its dopants' depth, and their sites in those needn't be alike. r²SCAN+rVV10's segregation energies, against 4 estimated from annealed surfaces (Y in ZrO2 and Al2O3, Ca in MgO and Mg in Al2O3): 143% off on average (our mark is 50%), and 3 are too large in size; 4 of 4 have the right sign. This missed our marks. Their trends across dopants, and the solution energies, are unchecked. A search with twice the effort, from another seed, found a lower form, by over 0.05 eV a cell, in 3 of 35 of the dopants' depths that keep their phase. The largest gain was 1.05 eV a cell, or 70% of their mean solution energy."], "members": [{"member": "polar orthorhombic (Pca2₁), (001), with 2 × (OH⁻ added on the polarisation's positive face and H⁺ added on its negative one)", "note": "Its record lists doubts. With the dopants in the middle, the bonds of a face's layer change by 0.49 Å, though the film passes our mark, so the values that count from it include that rearrangement. Its top is the polarisation's negative face.", "r²SCAN+rVV10": -0.244, "r²SCAN": -0.217, "PBEsol": -0.15, "LDA": -0.152, "one-shot HSE06": -0.161}, {"member": "polar orthorhombic (Pca2₁), (111), with 1 × (OH⁻ added on the polarisation's positive face and H⁺ added on its negative one)", "note": "Its record lists doubts. Its top is the polarisation's negative face.", "r²SCAN+rVV10": -1.051, "r²SCAN": -1.034, "PBEsol": -0.967, "LDA": -0.972, "one-shot HSE06": -1.092}], "agreement": {"margin": 0.03, "all methods": {"on_each_member's_sign": {"agree": 2, "disagree": 0}, "on_each_pair's_order": {"agree": 1, "disagree": 0}}, "r²SCAN against r²SCAN+rVV10": {"on_each_member's_sign": {"agree": 2, "disagree": 0}, "on_each_pair's_order": {"agree": 1, "disagree": 0}, "mean_difference": 0.022, "mean_absolute_difference_as_percent_of_the_mean_size": 3.4, "mean_absolute_difference_in_changes_between_members_as_percent_of_their_mean_size": 1.2}, "PBEsol against r²SCAN+rVV10": {"on_each_member's_sign": {"agree": 2, "disagree": 0}, "on_each_pair's_order": {"agree": 1, "disagree": 0}, "mean_difference": 0.089, "mean_absolute_difference_as_percent_of_the_mean_size": 13.7, "mean_absolute_difference_in_changes_between_members_as_percent_of_their_mean_size": 1.2}, "LDA against r²SCAN+rVV10": {"on_each_member's_sign": {"agree": 2, "disagree": 0}, "on_each_pair's_order": {"agree": 1, "disagree": 0}, "mean_difference": 0.0855, "mean_absolute_difference_as_percent_of_the_mean_size": 13.2, "mean_absolute_difference_in_changes_between_members_as_percent_of_their_mean_size": 1.6}, "one-shot HSE06 against r²SCAN+rVV10": {"on_each_member's_sign": {"agree": 2, "disagree": 0}, "on_each_pair's_order": {"agree": 1, "disagree": 0}, "mean_difference": 0.021, "mean_absolute_difference_as_percent_of_the_mean_size": 9.6, "mean_absolute_difference_in_changes_between_members_as_percent_of_their_mean_size": 15.4}}}]}